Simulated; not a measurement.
{"formula": "BaPtZnIn", "space_group": "R3m", "property": "relaxed structure and formation energy", "method": {"name": "r²SCAN", "program": "our DFT code", "known_error": "On alloys and other crystals with few anions or none in our tests, it missed measured formation enthalpies by 0.05 eV per atom and volumes by 1.5% on average. Its competing phases and elements may have used any of our builds. Put on one zero, their energies agreed within 0.13 meV per atom in nine of ten, but about one magnetic run in fifty ended in another state."}, "notes": ["A learned potential took the relaxation's first steps, and DFT finished it. No distortion of lower symmetry was looked for, except any that an order of spins or orbitals brings, so the crystal may be unstable against one.", "The values with spin–orbit coupling rest on a further run, with no atom moved. All the others leave it out. In our tests on six compounds, our DFT code and VASP differed by 0.01 eV per atom on average in the coupling's effect on the formation energy.", "The hull is built from a list of measured and predicted phases of these elements, in the same method. Most of those were relaxed by a learned potential and then loosely by DFT, which in a few left the potential's cell as it was.", "In our tests the cohesive energies of 22 transition metals missed by 0.4 eV per atom on average, and a compound carries its elements' errors in proportion.", "The states at the Fermi level are averaged over about 0.1 eV.", "The formation energy is relative to bcc Ba, fcc Pt, hcp Zn and tetragonal In.", "Our list of phases has no other structure of this formula, so none was compared."], "structure": {"cell": {"a": 4.508, "c": 18.17}, "sites": [["Ba", "3a", 0, 0, 0], ["Pt", "3a", 0, 0, 0.2009], ["Zn", "3a", 0, 0, 0.536], ["In", "3a", 0, 0, 0.8073]], "relaxed_in": "r²SCAN", "before_relaxation": {"source": "a calculated one from the Alexandria database", "space_group": "R3m", "cell": {"a": 4.555, "c": 18.218}, "sites": [["Ba", "3a", 0, 0, 0], ["Pt", "3a", 0, 0, 0.2008], ["Zn", "3a", 0, 0, 0.5386], ["In", "3a", 0, 0, 0.8064]]}}, "values": {"formation_energy_eV_per_atom": -0.649, "energy_above_hull_meV_per_atom": 56, "cohesive_energy_eV_per_atom": 3.55, "band_gap_eV": 0.0, "states_at_fermi_level_per_eV_per_atom": 0.38, "unenhanced_sommerfeld_coefficient_mJ_per_K2_per_mol_of_atoms": 0.89, "density_g_per_cm3": 7.98, "volume_Å3_per_atom": 26.65, "magnetic_order": "none", "formation_energy_with_spin_orbit_eV_per_atom": -0.634, "band_gap_with_spin_orbit_eV": 0.0, "states_at_fermi_level_with_spin_orbit_per_eV_per_atom": 0.42, "dimensions_of_bonding": 3, "is_polar": true, "nearest_neighbours_Å": {"Pt–Zn": 2.6, "Pt–In": 2.82, "Ba–In": 3.5}, "neighbours": {"Ba": "4 In (1 at 3.50 and 3 at 3.65 Å), 3 Zn at 3.52 Å and 4 Pt (3 at 3.55 and 1 at 3.65 Å)", "Pt": "3 Zn at 2.60 Å, 3 In at 2.82 Å and 4 Ba (3 at 3.55 and 1 at 3.65 Å)", "Zn": "3 Pt at 2.60 Å, 3 In at 2.84 Å and 3 Ba at 3.52 Å", "In": "3 Pt at 2.82 Å, 3 Zn at 2.84 Å and 4 Ba (1 at 3.50 and 3 at 3.65 Å)"}, "lowest_mixture_of_other_formulas": [{"formula": "BaPt2Zn3", "space_group": "Cmcm", "share_of_atoms": 0.375, "formation_energy_eV_per_atom": -0.664, "structure_is_from": "Alexandria"}, {"formula": "BaPtIn2", "space_group": "Cmcm", "share_of_atoms": 0.25, "formation_energy_eV_per_atom": -0.779, "structure_is_from": "the Materials Project"}, {"formula": "BaIn2", "space_group": "Imma", "share_of_atoms": 0.188, "formation_energy_eV_per_atom": -0.655, "structure_is_from": "the Materials Project"}, {"formula": "BaPtZn", "space_group": "P6_3/mmc", "share_of_atoms": 0.188, "formation_energy_eV_per_atom": -0.738, "structure_is_from": "OQMD"}], "energy_above_that_mixture_meV_per_atom": 56}, "notes_on_the_results": {"notes": ["No lower state came from starting with parallel spins."]}, "run_times": {"relaxation_and_ground_state": ["The learned potential PET-MAD, first guess at the structure, which DFT may not use (4 atoms): 15 s on 4 vCPUs (AMD EPYC).", "Our DFT code, r²SCAN single point, 4 runs (4 atoms): from 8 s (320 k-points, light settings) to 14 s (320 k-points, spin-polarised, light settings) on 4 vCPUs (Intel Xeon), summing to 46 s.", "Our DFT code, r²SCAN relaxation (4 atoms, 320 k-points, 5 steps): 16 s on 4 vCPUs (Intel Xeon).", "Our DFT code, r²SCAN relaxation (4 atoms, 2,646 k-points, 6 steps): 19 s on 16 vCPUs (AMD EPYC).", "Our DFT code, r²SCAN single point with band energies (4 atoms, 500 k-points, bands at 278 k-points): 22 s on 4 vCPUs (Intel Xeon).", "Our DFT code, r²SCAN single point with density of states (4 atoms, 1,600 k-points): 35 s on 4 vCPUs (Intel Xeon).", "Our DFT code, r²SCAN+SOC single point with density of states (4 atoms, 1,600 k-points): 28 s on 16 vCPUs (Intel Xeon).", "Together these used 21 vCPU-minutes."]}}